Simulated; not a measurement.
{"formula": "V2MoO8", "space_group": "C2/m", "property": "electronic permittivity and Born charges", "method": {"name": "HSE06 perturbation theory, with the ions held, on the structure from r²SCAN", "program": "dft", "known_error": "In our tests of HSE06 on 19 crystals without moments, the electronic permittivity was typically 2% from the measured one, and at worst 35% too low."}, "notes": ["The remaining notes are on the crystal's structure and ground state.", "A real form can lie above another if it is made at high pressure or temperature. DFT can also misrank two forms, as r²SCAN puts rutile above anatase, and hcp Co above bcc."], "caution": "Some of these results are doubtful; see the notes after them.", "values": {"electronic_permittivity": null, "refractive_index": null, "principal_refractive_indices": null, "birefringence": null, "reflectance_below_the_gap": null, "electronic_polarisability_Å3_per_formula_unit": null, "electronic_permittivity_tensor": null, "born_charges_e": null}, "structure": {"cell": {"a": 19.188, "b": 3.71, "c": 3.857, "beta": 90.21}, "sites": [["V", "4i", 0.1896, 0, 0.091], ["Mo", "2a", 0, 0, 0], ["O", "2b", 0, 0.5, 0], ["O", "2c", 0, 0, 0.5], ["O", "4i", 0.0987, 0, 0.0045], ["O", "4i", 0.189, 0, 0.5026], ["O", "4i", 0.2913, 0, 0.9935]], "relaxed_in": "r²SCAN", "starting_structure": "a calculated one from the Materials Project"}, "ground_state": {"method": "r²SCAN", "program": "dft", "energy_above_hull_meV_per_atom": 72, "magnetic_order": "none"}, "notes_on_the_results": {"notes": ["The numbers that follow are only as calculated, and are too unsure to count as results. The response to a field didn't converge with the k-points of our usual mesh, and no finer one was run.", "Electronic permittivity ε∞, with the ions held: 6.65 along b, and from 6.24 to 7.07 in the plane of a and c, with a mean of 6.65. Well below the gap and above the vibrations, the mean gives a refractive index of 2.579, and the birefringence is 0.162.", "Born charges in e, as means over directions, with their range over an element's sites: V +6.53, Mo +13.76, O −4.87 to −1.74.", "Where the gap without exact exchange is narrow or closed, as it is here, HSE06's electronic permittivity can be far off.", "The structure's stability wasn't tested in HSE06. In r²SCAN a vibration at Γ is imaginary, at 492i cm⁻¹.", "The remaining notes are on the crystal's structure and ground state.", "Another structure of this formula, one from the Materials Project in space group Cm, lies 48 meV per atom below the crystal.", "In r²SCAN, a gap as narrow as this crystal's is often half the real one, or less."]}, "run_times": {"this_property": ["HSE06 single point (11 atoms, 60 k-points): 2.4 min on 16 vCPUs (Intel Xeon).", "HSE06 DFPT permittivity and Born charges with their ground state (11 atoms, 60 k-points): 6.7 min on 16 vCPUs (AMD EPYC).", "Together these used 2.4 vCPU-hours."]}}